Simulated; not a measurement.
{"formula": "Fr2ZrBr6", "space_group": "Fm-3m", "property": "refractive index and optical absorption", "method": {"name": "r²SCAN+rVV10 by independent particles, moved to HSE06's gap, without excitons, local fields, phonons or spin–orbit coupling", "program": "dft", "known_error": "In our tests on 54 crystals with direct gaps over 1.2 eV, it missed the refractive index measured below the gap by 3% on average, while Abbe numbers were about a quarter too high, and absorption near the edge was often only half the measured."}, "notes": ["The onsets share the error of HSE06's gap. In our tests on 150 semiconductors to which it gave 1 to 4 eV, HSE06 missed the measured gap by 0.3 eV on average, and was up to about 1 eV too narrow in ionic ones.", "The remaining notes are on the crystal's structure and ground state.", "Nearly all the compounds of Fr from which the hull is built are copies of like elements' compounds, so a missing competing phase is likelier than usual.", "The gap of a halide in r²SCAN+rVV10 is typically 25 to 35% too narrow, by our tests."], "caution": "Some of these results are doubtful; see the notes after them.", "values": {"refractive_index_at_long_wavelengths": 1.92, "electronic_permittivity": 3.67, "refractive_index_at_589_nm": 1.98, "abbe_number": 19, "onset_of_direct_absorption_at_1_per_μm_eV": 4.05, "onset_above_band_gap_eV": 0.15, "onset_of_direct_absorption_at_10_per_μm_eV": 4.18, "direct_absorption_at_589_nm_per_μm": 0, "efficiency_of_an_ideal_solar_cell_0.5_μm_thick_by_direct_absorption_percent": 0.0}, "structure": {"cell": {"a": 10.899}, "sites": [["Fr", "8c", 0.25, 0.25, 0.25], ["Zr", "4a", 0, 0, 0], ["Br", "24e", 0.2418, 0, 0]], "relaxed_in": "r²SCAN+rVV10", "starting_structure": "a guess, made by putting other elements into another crystal's structure, with its cell estimated from like compounds, by learned potentials and a fit to DFT's volumes"}, "ground_state": {"method": "r²SCAN+rVV10", "program": "dft", "energy_above_hull_meV_per_atom": 0, "magnetic_order": "none"}, "notes_on_the_results": {"notes": ["Every transition is moved up by 0.76 eV, which makes the least direct gap 3.92 eV, as in HSE06. That is also its band gap, to within 0.02 eV.", "The transition across r²SCAN+rVV10's least direct gap, at X, is forbidden or nearly so: its Kane energy 2|p|²/m is under 0.01 eV. The first transition at that point whose mean Kane energy is 1 eV or more lies 0.43 eV higher.", "Up to 11 eV, the mean ε₂, smoothed by 0.1 eV, has 5 peaks, of which the lowest in energy and the most prominent are 4.6 at 4.4 eV, 4.4 at 4.8 eV, 3.5 at 6.8 eV and 4.3 at 10.0 eV.", "Spin–orbit coupling, which is left out, narrows the least direct gap by 0.09 eV, and may move the onsets by as much."]}, "run_times": {"this_property": ["HSE06 single point with band energies (9 atoms, 16 k-points, bands at 2 k-points): 10 s on 16 vCPUs (Intel Xeon).", "r²SCAN+rVV10 single point with independent-particle optics, 2 runs (9 atoms, 4×4×4 k-mesh): 21 s (1 k-point for the optics, 28 empty bands) and 1.7 min (61 empty bands, k·p interpolation between the k-points) on 4 vCPUs (Intel Xeon).", "Together these used 11 vCPU-minutes."]}}